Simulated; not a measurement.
{"formula": "CaNiAuSi2", "space_group": "I-4m2", "property": "optical response and colour of a metal", "method": {"name": "r²SCAN", "program": "dft", "known_error": "In our tests on 21 metals, its reflectance near 633 nm missed the measured one by 4 percentage points in the median, but by 19 to 28 in copper, TiN and AuAl₂, and in an earlier test by 38 in VN."}, "notes": ["The spectrum is that of independent particles, without local fields or spin–orbit coupling. The free electrons' damping isn't calculated, but taken as 0.1 eV. The transitions between bands are smeared by 0.1 eV, and their lifetimes, which would smooth peaks and dips, are left out.", "A reflectance is a flat surface's at normal incidence, and the colour is that of its mirror reflection in daylight. They and ε are means over polarisations. The film is free-standing and has that mean ε, and the sunlight is AM1.5G. The sphere is far smaller than the wavelength, and a value for a range is a mean over photon energy. The dip is the lowest clear local minimum from 390 to 750 nm, and its place is only rough.", "r²SCAN puts the filled d bands of Au too high, so any transitions from them begin too low, in a true metal by some tenths of an eV.", "The lowest plasmon is taken as the first energy at which ε₁ rises through zero with an ε₂ under 2, or under 5 if that zero is sharp. The strongest peak of energy loss can lie far higher. Over 8 eV ε₁ often grazes zero, so the plasmon can be many eV wide, and another zero could have counted. Its energy hasn't been tested against measurement."], "structure": {"cell": {"a": 4.141, "c": 9.89}, "sites": [["Ca", "2a", 0, 0, 0], ["Ni", "2c", 0, 0.5, 0.25], ["Au", "2d", 0, 0.5, 0.75], ["Si", "4e", 0, 0, 0.3799]], "relaxed_in": "r²SCAN", "starting_structure": "a calculated one from the Open Quantum Materials Database"}, "values": {"unscreened_plasma_energy_of_free_electrons_eV": 5.12, "least_unscreened_plasma_energy_over_polarisations_eV": 5.02, "polarisation_of_plasmon_and_onset": "none, as they are those of the mean ε", "lowest_plasmon_eV": 15.59, "interband_onset_eV": null, "reflectance_percent": {"450 nm": 43, "550 nm": 39, "633 nm": 44, "650 nm": 47}, "permittivity_at_633_nm": {"ε1": -1.4, "ε2": 8.6}, "dip_in_reflectance": {"wavelength_nm": 570, "reflectance_percent": 38}, "interband_ε2": {"0.5 eV": 43, "0.75 eV": 33, "1 eV": 25, "1.25 eV": 16, "1.5 eV": 11, "2 eV": 8.3, "3 eV": 11, "5 eV": 7.1}, "plasmonic_quality_−ε1/ε2_at_633_nm": 0.16, "colour_CIELAB": {"L*": 69, "a*": 4, "b*": -3, "C*": 6}, "sunlight_absorbed_by_an_opaque_piece_percent": 42, "daylight_through_a_10_nm_film_percent": 42, "width_of_hyperbolic_range_eV": 0.0, "absorption_of_a_small_sphere_in_water_um2_per_um3": {"400 to 700 nm": 21, "700 to 1350 nm": 7.7}, "mean_interband_ε2_from_800_to_2500_nm": 25}, "ground_state": {"method": "r²SCAN", "program": "dft", "energy_above_hull_meV_per_atom": 105, "magnetic_order": "none"}, "notes_on_the_results": {"notes": ["The free electrons' plasma energy is 5.12 eV (5.0 across c and 5.3 along c). The mean ε₁ first rises through zero at 2.04 eV, but with an ε₂ of 8.7 that is too damped to count as a plasmon. The lowest zero that is sharp, or has little loss, is the plasmon at 15.59 eV.", "Up to 8 eV, the mean ε₂ of the transitions between bands has a local peak of 12 at 2.8 eV. It is already over 1 at 0.3 eV, the lowest energy that is looked at, so no onset is given. A clear window, in which it stays under 1 just above the plasmon, is looked for only where the plasmon lies under 5 eV.", "At 633 nm, depending on the polarisation, it reflects 42% across c and 47% along c, a contrast of 5 points.", "Between 0.5 and 5 eV, a small sphere of it in water absorbs with its most prominent peak at 1.94 eV, where its cross-section for each volume is 23 μm² per μm³ and ε is −3.2 + 7.2i for the polarisation that absorbs most. By 5 eV that cross-section has risen further, to 58. The sphere's plasmon needs ε₁ near −3.5 and a small ε₂.", "From 3.57 eV to 4.24 eV, ε₁ is negative for one polarisation and positive for another, and that is the widest of several such stretches. But to count as hyperbolic it has to be larger in size than ε₂ in both, and no such range is 0.05 eV wide. Within that stretch it comes nearest at 4.00 eV, where ε is −0.56 + 9.3i across c and 0.47 + 8.1i along c."]}, "run_times": {"this_property": ["r²SCAN single point with independent-particle optics (5 atoms, 864 k-points, 65 bands, k·p interpolation between the k-points): 1.9 min on 4 vCPUs (Intel Xeon)."]}}